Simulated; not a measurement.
{"formula": "ZnMnF6", "space_group": "R-3", "property": "phonon spectrum", "method": {"name": "harmonic phonons by finite displacements in r²SCAN+U", "program": "The DFT code for the forces and phonopy 4.13 for the interpolation, with our own scripts for the force constants and sums", "known_error": "In our tests of r²SCAN on magnetic insulators, mostly with a U, the highest optical frequency at Γ, without any longitudinal shift, was typically 1% from the measured one and at worst 35% (17 crystals), and the entropy, which lacks the spins' part, up to 22% too low (4)."}, "notes": ["The force constants are from frozen waves at 4 distinct wavevectors, on a superlattice that is at least 9 Å across.", "The LO–TO splitting is from Born charges and ε∞ found by perturbation theory with PBEsol+U, on the crystal as relaxed in PBEsol+U, with a U of 3.9 eV on Mn, so the longitudinal modes and the highest frequency are less sure than the rest.", "The optical frequencies at Γ are without the shift of the longitudinal modes.", "On a superlattice under 10 Å across the displacements may be off by 5% or more, since it has few of the long waves on which they rest.", "The sums over the modes are given whether or not the crystal survives to each temperature, and leave out anharmonicity, thermal expansion and the spins' part.", "An instability between the calculated wavevectors could be missed, as could a weak one to a uniform strain.", "The Debye temperature is that of a Debye spectrum with the same mean frequency, and can lie far from the usual one, which rests on the sound waves.", "The dispersion's lines are in the reciprocal axes of the conventional cell, and run from Γ up to the wave that doubles the primitive cell. A point with * is interpolated, which is least sure for the lowest branches, and can make a real mode imaginary. At ζ = 0 the longitudinal modes have their shift for that direction. On a superlattice under 10 Å across, a low mode with * can be off by half or more, as one was in our test of HfVGe.", "Wavevectors q are in the reciprocal axes of the conventional cell.", "The remaining notes are on the crystal's structure and ground state.", "In our tests on five chlorides and bromides, the gap in r²SCAN with a U was up to 1.5 eV too narrow. We have tested no fluoride, whose gap may be several eV too narrow.", "r²SCAN+U can choose the wrong magnetic order, or give one to a crystal that really has none."], "values": {"has_imaginary_modes": false, "highest_frequency_cm-1": 717, "optical_frequencies_at_gamma_cm-1": [133, 133, 173, 179, 179, 211, 228, 228, 281, 304, 317, 317, 354, 375, 375, 496, 496, 592, 592, 598, 630], "highest_longitudinal_frequency_at_gamma_cm-1": 702, "frequencies_at_zone_boundary_cm-1": {"q = (0, 1/2, 1)": [73, 75, 107, 131, 139, 174, 176, 182, 191, 240, 251, 270, 290, 302, 322, 348, 375, 378, 496, 577, 601, 606, 610, 629], "q = (1/2, 0, 1/2)": [95, 110, 115, 117, 119, 164, 181, 194, 218, 243, 257, 267, 288, 319, 323, 342, 344, 375, 526, 531, 567, 575, 623, 701], "q = (0, 0, 3/2)": [107, 107, 112, 112, 134, 167, 185, 185, 233, 233, 249, 273, 317, 321, 321, 342, 342, 350, 529, 529, 566, 566, 623, 717]}, "dispersion_cm-1": {"(ζ, 0, 0)": {"ζ = 0": [0, 0, 0, 133, 133, 173, 179, 201, 211, 228, 246, 281, 304, 317, 317, 354, 375, 384, 496, 496, 592, 598, 630, 693], "ζ = 3/8*": [70, 89, 110, 122, 126, 166, 183, 189, 223, 229, 247, 282, 290, 312, 326, 333, 366, 374, 511, 529, 578, 589, 625, 690], "ζ = 3/4*": [75, 103, 115, 119, 143, 158, 180, 188, 227, 238, 243, 278, 293, 314, 326, 344, 346, 373, 513, 528, 570, 608, 619, 686], "ζ = 9/8*": [73, 92, 115, 126, 130, 167, 181, 183, 229, 238, 242, 280, 302, 316, 321, 344, 356, 362, 510, 530, 575, 587, 622, 702], "ζ = 3/2": [73, 75, 107, 131, 139, 174, 176, 182, 191, 240, 251, 270, 290, 302, 322, 348, 375, 378, 496, 577, 601, 606, 610, 629]}, "(ζ, ζ, 0)": {"ζ = 0": [0, 0, 0, 133, 133, 173, 179, 201, 211, 228, 246, 281, 304, 317, 317, 354, 375, 384, 496, 496, 592, 598, 630, 693], "ζ = 1/6*": [49, 79, 91, 119, 132, 173, 181, 189, 219, 229, 251, 279, 294, 311, 324, 342, 366, 376, 507, 519, 577, 598, 628, 689], "ζ = 1/4*": [72, 101, 112, 119, 136, 159, 181, 188, 228, 229, 247, 276, 286, 316, 326, 333, 361, 374, 517, 528, 570, 603, 625, 681], "ζ = 1/3*": [88, 98, 105, 133, 138, 152, 179, 186, 224, 237, 241, 273, 287, 313, 323, 335, 367, 373, 516, 533, 581, 607, 624, 662], "ζ = 1/2": [73, 75, 107, 131, 139, 174, 176, 182, 191, 240, 251, 270, 290, 302, 322, 348, 375, 378, 496, 577, 601, 606, 610, 629]}, "(0, 0, ζ)": {"ζ = 0": [0, 0, 0, 133, 133, 179, 179, 211, 211, 228, 228, 296, 304, 317, 317, 358, 375, 375, 496, 496, 592, 592, 630, 702], "ζ = 3/8*": [34, 34, 50, 132, 132, 179, 179, 193, 227, 230, 230, 293, 305, 317, 317, 357, 370, 370, 500, 500, 589, 589, 629, 704], "ζ = 3/4*": [66, 66, 94, 128, 128, 179, 181, 181, 232, 232, 239, 286, 308, 317, 317, 355, 359, 359, 511, 511, 582, 582, 626, 710], "ζ = 9/8*": [91, 91, 121, 121, 124, 169, 184, 184, 234, 234, 246, 277, 314, 319, 319, 348, 348, 352, 523, 523, 572, 572, 624, 715], "ζ = 3/2": [107, 107, 112, 112, 134, 167, 185, 185, 233, 233, 249, 273, 317, 321, 321, 342, 342, 350, 529, 529, 566, 566, 623, 717]}}, "density_of_states": {"bin_width_cm-1": 40, "percent_of_modes": [0, 3, 9, 10, 10, 8, 8, 10, 10, 6, 0, 0, 4, 4, 6, 7, 2, 2]}, "mean_frequency_cm-1": 315, "mean_frequency_by_element_cm-1": {"Zn": 185, "Mn": 387, "F": 325}, "debye_temperature_of_the_mean_frequency_K": 605, "widest_gap_cm-1": 112, "branch_groups": [{"branches": 11, "range_cm-1": [0, 258], "kinetic_energy_percent": {"F": 68, "Zn": 23}}, {"branches": 7, "range_cm-1": [267, 384], "kinetic_energy_percent": {"F": 84, "Mn": 10}}, {"branches": 6, "range_cm-1": [496, 717], "kinetic_energy_percent": {"F": 78, "Mn": 21}}], "zero_point_energy_meV_per_atom": 58.6, "vibrational_free_energy_meV_per_atom": {"50 K": 58, "100 K": 57, "200 K": 46, "298 K": 28, "600 K": -67, "1000 K": -249}, "vibrational_entropy_J_per_K_mol_atoms": {"50 K": 1.4, "100 K": 5.6, "200 K": 14.5, "298 K": 21.8, "600 K": 37.2, "1000 K": 49.5}, "isochoric_heat_capacity_J_per_K_mol_atoms": {"50 K": 3.3, "100 K": 9.1, "200 K": 16.5, "298 K": 20.1, "600 K": 23.5, "1000 K": 24.4}, "isochoric_specific_heat_at_298_K_J_per_g_K": 0.686, "mean_on_site_force_constant_N_per_m": {"Zn": 164, "Mn": 633, "F": 152}, "rms_displacement_along_one_axis_at_298_K_Å": {"Zn": 0.089, "Mn": 0.077, "F": 0.109}, "rms_displacement_along_one_axis_at_0_K_Å": {"Zn": 0.043, "Mn": 0.037, "F": 0.062}, "rms_displacement_by_axis_at_298_K_Å": {"Zn": {"c": 0.085, "perpendicular to c": 0.09}, "Mn": {"c": 0.073, "perpendicular to c": 0.079}, "F": {"c": 0.11, "perpendicular to c": 0.109}}}, "structure": {"cell": {"a": 4.939, "c": 13.283}, "sites": [["Zn", "3a", 0, 0, 0], ["Mn", "3b", 0, 0, 0.5], ["F", "18f", 0.0207, 0.3823, 0.2457]], "relaxed_in": "r²SCAN+U (U = 1.7 eV on Mn)", "starting_structure": "a calculated one from the Materials Project"}, "ground_state": {"method": "r²SCAN+U", "program": "dft", "energy_above_hull_meV_per_atom": 0, "magnetic_order": "ferromagnetic"}, "notes_on_the_results": {"notes": ["The zone's boundary is listed only where a wave doubles the cell. The softest mode there has 40% of its kinetic energy on F, 36% on Zn and 24% on Mn, and moves the atoms mostly perpendicular to c.", "The forces are those of its calculated ferromagnetic order at 0 K."]}, "run_times": {"this_property": ["r²SCAN+U single point, 11 runs (8 atoms, 200 k-points, spin-polarised): 11 to 29 s each on 4 vCPUs (AMD EPYC), summing to 4.7 min.", "r²SCAN+U single point, 32 runs (16 atoms, 100 k-points, spin-polarised): 14 to 25 s each on 16 vCPUs, summing to 8.8 min.", "PBEsol+U single point, 2 runs (8 atoms, spin-polarised): 6 s (100 k-points) and 12 s (432 k-points) on 4 vCPUs (AMD EPYC).", "PBEsol+U relaxation (8 atoms, 100 k-points, spin-polarised, 6 steps): 9 s on 4 vCPUs (AMD EPYC).", "PBEsol+U single point with band energies, 2 runs (8 atoms, 432 k-points, spin-polarised): 10 s (bands at 7 k-points) and 15 s (bands at 90 k-points) on 4 vCPUs (AMD EPYC).", "PBEsol+U DFPT permittivity and Born charges with their ground state (8 atoms, 196 k-points, further k-points of its own for the field's response, spin-polarised): 15 s on 16 vCPUs (AMD EPYC).", "phonopy, phonon spectrum and thermal properties from given force constants (8 atoms): 4 s on 4 vCPUs (AMD EPYC).", "phonopy, phonon density of states from given force constants (8 atoms): 3 s on 4 vCPUs (AMD EPYC).", "phonopy, phonon dispersion from given force constants (8 atoms): 2 s on 4 vCPUs (AMD EPYC).", "Together these used 2.8 vCPU-hours."]}}